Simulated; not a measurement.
{"formula": "BAs", "space_group": "F-43m", "property": "piezoelectric response", "method": {"name": "r²SCAN, from the Berry phases and stresses of strained cells, the Born charges and the vibrations at Γ, at 0 K", "program": "dft", "known_error": "In our tests of r²SCAN on three crystals like wurtzite, d₃₃ was 2 to 20% from the measured one, and a soft crystal's coefficients, or those whose electrons' and atoms' parts largely cancel, can be much further off."}, "notes": ["The coefficients are the independent ones of one domain, in Voigt's notation, with x along a and y in the plane of a and b. e is for a held strain, and d for a free crystal.", "The remaining notes are on the crystal's structure and ground state.", "The gap in r²SCAN is typically 20 to 30% too narrow, by our tests."], "values": {"largest_longitudinal_e_C_per_m2": 0.22, "largest_longitudinal_d_pC_per_N": 0.7, "largest_shear_d_pC_per_N": 1.2, "size_of_hydrostatic_d_pC_per_N": 0.0, "largest_longitudinal_g_mV_m_per_N": 8.3, "largest_thickness_coupling_k2_percent": 0.2, "largest_shear_thickness_coupling_k2_percent": 0.3, "largest_clamped_film_e31f_C_per_m2": 0.19, "largest_harvesting_figure_GPa": 0.4, "e_C_per_m2": {"e14": -0.19}, "d_pC_per_N": {"d14": -1.2}, "elastic_constants_GPa": {"C11": 289, "C12": 67.1, "C44": 157}}, "measured": ["Measured: C11 291 GPa (single crystal, 295 K, picosecond interferometry).", "Measured: C11 285 GPa (cubic, single crystal, 298 K).", "Measured: C11 285 GPa (zinc blende, single crystal, surface acoustic waves and picosecond ultrasonics).", "Measured: C12 79.5 GPa (zinc blende, single crystal, from C11 and literature bulk modulus).", "Measured: C44 149 GPa (cubic, single crystal, 298 K).", "Measured: C44 149 GPa (zinc blende, single crystal, 300 K, picosecond ultrasonics with literature bulk modulus)."], "structure": {"cell": {"a": 4.784}, "sites": [["B", "4a", 0, 0, 0], ["As", "4c", 0.25, 0.25, 0.25]], "relaxed_in": "r²SCAN", "starting_structure": "a measured one from the Crystallography Open Database"}, "ground_state": {"method": "r²SCAN", "program": "dft", "energy_above_hull_meV_per_atom": 19, "magnetic_order": "none"}, "notes_on_the_results": {"notes": ["The longitudinal e is largest in size along [111], at −0.22 C/m². Of that, −0.12 comes from the electrons with the atoms held, and −0.10 from the atoms' shifts, which follow the vibration at 698 cm⁻¹ (87% B and 13% As, by kinetic energy).", "A plate's most nearly longitudinal thickness vibration has a coupling k² of up to 0.2%, with the plate's normal along [111]. Along it, the static permittivity with the cell held is 9.4, and the stiffness against stretching is 351 GPa. A shear thickness vibration's k² is up to 0.3%, with the normal along [110].", "In a film that its substrate holds in the plane, the transverse coefficient e₃₁,f, which is the charge on its faces for a stretch in the plane, is up to 0.19 C/m² in size, with the film's normal along [001]. The harvesting figure e₃₁,f²/ε is up to 0.4 GPa, with the normal along [001], where the film's relative permittivity is 9.4.", "In size, the largest longitudinal d is 0.7 pC/N, along [111]. The largest voltage coefficient g of a plate with electrodes on its faces, which is d over the free crystal's permittivity, both along its normal, is 8.3 mV m/N, along [111]. The largest shear coefficient of any cut is 1.2 pC/N in size, with the field along [001], and the shear in the plane normal to the field. The crystal isn't polar, so an equal pressure on all sides gives no polarisation."]}, "run_times": {"this_property": ["r²SCAN DFPT Γ-point phonons, permittivity and Born charges with their ground state (2 atoms, 7×7×7 k-mesh, 8×8×8 k-mesh for the field's response in a reduced basis): 17 s on 4 vCPUs (Intel Xeon).", "r²SCAN single point with Berry-phase polarisation, 3 runs (2 atoms, 8×8×8 k-mesh): 3 to 5 s each on 4 vCPUs, summing to 12 s.", "Together these used 1.9 vCPU-minutes."]}}